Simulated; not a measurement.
{"formula": "Cs2RbSr2Cl7", "space_group": "I4/mmm", "property": "band gap", "method": {"name": "HSE06, without phonons or spin–orbit coupling, but for the values that name the coupling", "program": "dft"}, "notes": ["Coordinates of k are in the reciprocal axes of the conventional cell."], "values": {"band_gap_eV": 6.18, "gap_type": "indirect", "valence_top_at": "zone-boundary point k = (0.5, 0.5, 0)", "conduction_bottom_at": "Γ", "least_direct_gap_eV": 6.31, "least_direct_gap_at": "Γ", "band_gap_with_spin_orbit_eV": 6.17}, "structure": {"cell": {"a": 5.589, "c": 28.229}, "sites": [["Cs", "4e", 0, 0, 0.1811], ["Rb", "2a", 0, 0, 0], ["Sr", "4e", 0, 0, 0.4], ["Cl", "2b", 0, 0, 0.5], ["Cl", "4e", 0, 0, 0.3001], ["Cl", "8g", 0, 0.5, 0.0942]], "relaxed_in": "r²SCAN+rVV10", "starting_structure": "a calculated one from the Alexandria database"}, "ground_state": {"method": "r²SCAN+rVV10", "program": "dft", "energy_above_hull_meV_per_atom": 61, "band_gap_eV": 5.46, "magnetic_order": "none"}, "notes_on_the_results": {"notes": ["The gap with spin–orbit coupling is HSE06's, less the 0.01 eV that the coupling takes from the gap in r²SCAN on this structure."], "on_the_method": {"known_error": "In our tests on 19 halides to which it gave over 6 eV, HSE06 was 2 eV narrower than the measured gap on average."}}, "run_times": {"this_property": ["HSE06 single point with band energies (12 atoms, 25 k-points, bands at 4 k-points): 9 s on 16 vCPUs (AMD EPYC).", "r²SCAN single point, 2 runs (12 atoms): 5 s (25 k-points) and 9 s (100 k-points) on 4 vCPUs (Intel Xeon).", "r²SCAN single point with band energies, 2 runs (12 atoms, 25 k-points): 6 s (bands at 7 k-points) and 11 s (bands at 30 k-points) on 4 vCPUs (Intel Xeon).", "r²SCAN+SOC single point with band energies (12 atoms, 25 k-points, with a search for the band edges over many further k-points): 13 s on 16 vCPUs (Intel Xeon).", "Together these used 7.9 vCPU-minutes.", "Of these, the runs added for a study of the band edges with spin–orbit coupling (methods run: r²SCAN, r²SCAN+SOC) used 5.5 vCPU-minutes.", "A calculation may also rest on runs that weren't added for it."]}}